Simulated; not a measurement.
{"formula": "K2CaPuO6", "space_group": "Fm-3m", "property": "refractive index and optical absorption", "method": {"name": "r²SCAN with spin–orbit coupling, by independent particles, with the shift that would give HSE06's gap without the coupling, and without excitons, local fields or phonons", "program": "dft", "known_error": "In our tests it missed 15 measured gaps of compounds of Tl, Pb or Bi by 0.4 eV on average, mostly too low, and eight refractive indices were 4% too high."}, "notes": ["Each transition is smeared by 0.1 eV, which limits how well an onset is placed.", "The remaining notes are on the crystal's structure and ground state.", "The ground state's two gaps alone don't show whether spin–orbit coupling has inverted the bands.", "Where empty 5f levels set the gap, that in r²SCAN can be far narrower than a hybrid functional's, and we haven't tested it against measurement.", "With spin–orbit coupling a gap in r²SCAN is usually too narrow, unless the bands are inverted, so it needn't be nearer the real one than the gap without."], "caution": "Some of these results are doubtful; see the notes after them.", "structure": {"cell": {"a": 8.531}, "sites": [["K", "8c", 0.25, 0.25, 0.25], ["Ca", "4a", 0, 0, 0], ["Pu", "4b", 0.5, 0.5, 0.5], ["O", "24e", 0.2706, 0, 0]], "relaxed_in": "r²SCAN", "starting_structure": "a calculated one from the Alexandria database"}, "values": {"refractive_index_at_long_wavelengths": 2.04, "electronic_permittivity": 4.15, "refractive_index_at_589_nm": 2.26, "abbe_number": null, "onset_of_direct_absorption_at_1_per_μm_eV": 2.17, "onset_above_band_gap_eV": 0.0, "onset_of_direct_absorption_at_10_per_μm_eV": 3.54, "direct_absorption_at_589_nm_per_μm": 0, "efficiency_of_an_ideal_solar_cell_0.5_μm_thick_by_direct_absorption_percent": 17.5}, "ground_state": {"method": "r²SCAN", "program": "dft", "energy_above_hull_meV_per_atom": 45, "magnetic_order": "none"}, "notes_on_the_results": {"notes": ["Every transition is moved up by 1.80 eV, which without the coupling would make the least direct gap 2.46 eV, as in HSE06. The coupling narrows r²SCAN's least direct gap by 0.28 eV, to 0.38 eV, which the shift makes 2.17 eV. It narrows r²SCAN's band gap by 0.28 eV, and the same change turns the 2.45 eV in HSE06 into 2.17 eV.", "Up to 9 eV, the mean ε₂, smoothed by 0.1 eV, has peaks of 0.93 at 2.7 eV, 6.1 at 4.2 eV, 2.0 at 5.8 eV and 5.7 at 7.5 eV.", "The index rises by 0.0695 from 656 to 486 nm, for an Abbe number of 18.1, which doesn't count, since the crystal absorbs at or near those wavelengths.", "Sunlight (AM1.5G) offers 11.1 mA/cm² above the band gap of 2.17 eV, of which a film 500 nm thick on a mirror, with no reflection at its front, absorbs 10.2. With only the radiative loss of a perfect absorber with that gap, a film's efficiency would be 17.5%. That is as uncertain as the absorption near the edge.", "Without the coupling, by the same functional and shift, absorption would reach 1 per μm at 3.42 eV, which is 0.97 eV above its band gap of 2.45 eV; the index at 589 nm would be 2.15; a film's efficiency would be 2.2%.", "The shift exceeds the unshifted direct gap with the coupling, so the strength of the absorption near the edge is uncertain. r²SCAN misplaces the f levels of Pu, so the transitions from or to them are unreliable."]}, "run_times": {"this_property": ["HSE06 single point with band energies (10 atoms, 5×5×5 k-mesh, bands at 4 k-points): 56 s on 16 vCPUs (Intel Xeon).", "r²SCAN+SOC single point with band energies (10 atoms, 5×5×5 k-mesh, with a search for the band edges over many further k-points): 31 s on 16 vCPUs (Intel Xeon).", "r²SCAN+SOC ground state and band symmetries (10 atoms, 4×4×4 k-mesh): 23 s on 16 vCPUs (Intel Xeon).", "r²SCAN+SOC single point with independent-particle optics (10 atoms, 6×6×6 k-mesh, 30×30×30 k-mesh for the optics, 100 empty bands): 46 min on 16 vCPUs (Intel Xeon).", "r²SCAN single point with independent-particle optics (10 atoms, 6×6×6 k-mesh, 30×30×30 k-mesh for the optics, 50 empty bands): 51 s on 16 vCPUs (AMD EPYC).", "r²SCAN single point with independent-particle optics (10 atoms, 6×6×6 k-mesh, 50 empty bands, k·p interpolation between the k-points): 2.2 min on 4 vCPUs (Intel Xeon).", "Together these used 13 vCPU-hours."]}}